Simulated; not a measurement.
{"property": "migration barrier of a dopant or an impurity", "host": "Cu2O", "host_structure": "cuprite", "guest": "Co", "defect": "interstitial Co", "charge": 0, "unpaired_electrons": 3, "choice_of_charge": "A rough first look in r²SCAN tried the charges +3, +2, +1 and 0, and set aside +3, for which it had no lowest form that held its carriers. This one was taken as the lowest of the rest over part of the gap. It needn't be the stable one at a given Fermi level.", "definition": "The highest point of the lowest path that was found on which the guest can travel without end in at least one direction, counted from the defect's lowest form (a form is a relaxed local minimum), at a fixed charge and spin. As for diffusion in equilibrium, the path needn't pass through that form, though a guest that starts there has to get out of it first. The guest may take a host atom's site while that atom stays beside it (within 3.3 Å for the lowest form, unless the path has a lower one, and about 4.7 Å on the way, or 0.3 Å more in the larger cell). It leaves out the energy to form the defect, and any trapping at others.", "method": "Plane-wave PAW DFT in our DFT code, on the host's r²SCAN lattice, with the supercell fixed and all atoms free. Forms were relaxed from many starts and joined by climbing-image elastic bands, in r²SCAN at 420 eV, in 96 sites with one mean-value k-point. The search then went on from its low forms and hops in 192 sites with one mean-value k-point. In all it took 254 relaxations and 159 bands in r²SCAN. r²SCAN's barrier is from single points on the deciding structures, at 520 eV with 2×2×2 k-points. HSE06's adds to each of those the change from r²SCAN to HSE06 in the 96-site cell, where both relaxed the forms and the bands. HSE06 had no search of its own. The number of unpaired electrons was held, and a path on which it changes could be lower. There is no zero-point, thermal, spin–orbit or added dispersion term.", "known_errors": "Against measured barriers of interstitials, r²SCAN missed 13 in covalent semiconductors, mostly silicon, by 0.11 eV on average (at worst 0.75 too low); 5 of H, Li and He in TiO₂, SnO₂ and In₂O₃ by 0.42 eV on average (at worst 1.15 too low); and 10 loosely measured ones, most in nitrides, by 0.43 eV on average (at worst 1.15 too low). HSE06 did about as well. None was of a halogen or in HfO₂, ZrO₂ or Al₂O₃, and a measured barrier can include trapping or be along a harder direction. The search can miss a lower form or path. A second one, with other random starts and twice the effort, moved 3 of 97 barriers by over 0.1 eV. VASP, on the same structures, came within 0.02 eV of 18 r²SCAN barriers of closed-shell defects in hosts with a gap, on average, and 0.11 at worst.", "doubts": ["Some of these results are doubtful; see the notes after them."], "migration_barrier_eV": {"r2SCAN": 0.76, "HSE06": 0.78}, "r2SCAN_barrier_is_for_travel": "in all three dimensions", "directions": {"about": "These are r²SCAN's as relaxed, and those by extent count from form A. Directions and planes are in the conventional cell, and stand for their equivalents, which together may span more dimensions than one path does. All but the lowest had a lighter search, and so are upper bounds.", "r2SCAN_barriers_by_extent_of_travel_eV": {"in all three dimensions": 0.76}}, "path": {"about": "Structures and energies here are r²SCAN's as relaxed, before the final single points, and energies count from form A. A letter stands for all of a form's copies by symmetry, and a hop may be taken either way. Up to five of the lowest forms are listed, with those on the path. Other atoms than those named may lie well off their sites.", "forms": {"A": {"r2SCAN_energy_eV": 0.0, "is": "Co 0.8 Å from a site of Cu, with a displaced Cu atom 2.6 Å from it. Nearest to the guest are 2 O at 1.87 to 1.97 Å."}, "B": {"r2SCAN_energy_eV": 0.03, "is": "Co on a site of Cu, with a displaced Cu atom 2.5 Å from it. Nearest to the guest are 2 O at 1.84 to 1.86 Å."}, "C": {"r2SCAN_energy_eV": 0.09, "is": "Co on a site of Cu, with a displaced Cu atom 2.4 Å from it. Nearest to the guest are 2 O at 1.84 Å."}, "D": {"r2SCAN_energy_eV": 0.1, "is": "Co 0.6 Å from a site of Cu, with a displaced Cu atom 2.4 Å from it. Nearest to the guest are 2 O at 1.81 to 1.87 Å."}, "E": {"r2SCAN_energy_eV": 0.1, "is": "Co 0.6 Å from a site of Cu, with a displaced Cu atom 2.6 Å from it. Nearest to the guest are 2 O at 1.83 to 1.97 Å."}, "F": {"r2SCAN_energy_eV": 0.19, "is": "Co 0.5 Å from a site of Cu, with a displaced Cu atom 2.4 Å from it. Nearest to the guest are 2 O at 1.78 to 1.83 Å."}, "G": {"r2SCAN_energy_eV": 0.23, "is": "Co between the sites, with a displaced Cu atom 2.3 Å from it. Nearest to the guest are 2 O at 1.76 to 1.80 Å."}, "H": {"r2SCAN_energy_eV": 0.29, "is": "Co between the sites. Nearest to the guest are 1 O at 1.89 Å and 1 O at 2.12 Å."}, "I": {"r2SCAN_energy_eV": 0.31, "is": "Co 0.5 Å from a site of Cu, with a displaced Cu atom 2.4 Å from it. Nearest to the guest are 2 O at 1.79 to 1.86 Å."}, "J": {"r2SCAN_energy_eV": 0.4, "is": "Co between the sites. Nearest to the guest are 2 O at 1.87 Å."}, "K": {"r2SCAN_energy_eV": 0.4, "is": "Co 0.4 Å from a site of Cu, with a displaced Cu atom 2.3 Å from it. Nearest to the guest are 2 O at 1.86 to 1.87 Å."}, "L": {"r2SCAN_energy_eV": 0.46, "is": "Co between the sites. Nearest to the guest are 1 O at 1.87 Å and 1 Cu at 2.30 Å."}}, "hops": [{"hop": 1, "between": ["A", "E"], "largest_moves": "Cu by 1.4 Å, Cu by 1.1 Å and O by 1.0 Å", "r2SCAN_energies_along_it_eV": [0.0, 0.22, 0.23, 0.37, 0.22, 0.22, 0.23, 0.15, 0.1]}, {"hop": 2, "between": ["D", "E"], "largest_moves": "O by 1.6 Å, Cu by 1.4 Å, Cu by 1.2 Å and Co by 0.8 Å", "r2SCAN_energies_along_it_eV": [0.08, 0.27, 0.29, 0.32, 0.23, 0.24, 0.26, 0.21, 0.11], "is_estimated_from_the_smaller_cell": true}, {"hop": 3, "between": ["F", "D"], "largest_moves": "Cu by 0.8 Å and Cu by 0.8 Å", "r2SCAN_energies_along_it_eV": [0.19, 0.27, 0.24, 0.17, 0.1], "is_estimated_from_the_smaller_cell": true}, {"hop": 4, "between": ["F", "G"], "largest_moves": "Cu by 1.4 Å, Cu by 1.1 Å, Cu by 1.1 Å, O by 1.0 Å and Co by 0.8 Å", "r2SCAN_energies_along_it_eV": [0.19, 0.34, 0.35, 0.36, 0.52, 0.36, 0.24, 0.23]}, {"hop": 5, "between": ["I", "G"], "largest_moves": "O by 1.5 Å, Co by 1.2 Å, Cu by 1.1 Å, Cu by 1.1 Å and Cu by 1.1 Å", "r2SCAN_energies_along_it_eV": [0.33, 0.34, 0.35, 0.37, 0.41, 0.54, 0.42, 0.31, 0.24, 0.23]}, {"hop": 6, "between": ["K", "I"], "largest_moves": "O by 1.2 Å, Cu by 1.0 Å and Cu by 1.0 Å", "r2SCAN_energies_along_it_eV": [0.41, 0.43, 0.53, 0.59, 0.56, 0.57, 0.56, 0.41, 0.36, 0.34, 0.33]}, {"hop": 7, "between": ["B", "K"], "largest_moves": "Cu by 1.0 Å, Cu by 1.0 Å, O by 1.0 Å and Co by 0.5 Å", "r2SCAN_energies_along_it_eV": [0.03, 0.14, 0.34, 0.45, 0.42, 0.41]}, {"hop": 8, "between": ["B", "L"], "largest_moves": "Cu by 1.8 Å and Co by 1.5 Å", "r2SCAN_energies_along_it_eV": [0.03, 0.12, 0.23, 0.37, 0.44, 0.42, 0.53, 0.76, 0.6, 0.49, 0.46], "is_the_highest": true}, {"hop": 9, "between": ["L", "H"], "largest_moves": "Cu by 0.9 Å", "r2SCAN_energies_along_it_eV": [0.46, 0.48, 0.38, 0.32, 0.29]}, {"hop": 10, "between": ["J", "H"], "largest_moves": "Cu by 1.1 Å, O by 1.0 Å, Cu by 0.9 Å and Co by 0.5 Å", "r2SCAN_energies_along_it_eV": [0.4, 0.6, 0.54, 0.5, 0.47, 0.3]}, {"hop": 11, "between": ["A", "A"], "largest_moves": "Cu by 0.8 Å, Cu by 0.8 Å and Co by 0.5 Å", "r2SCAN_energies_along_it_eV": [0.0, 0.08, 0.14, 0.08, 0.0], "is_estimated_from_the_smaller_cell": true}], "a_sequence_of_hops_that_repeats": [1, 2, 3, 4, 5, 6, 7, 8, 9, 10, 10, 9, 8, 7, 6, 5, 4, 3, 2, 1, 11], "at_the_highest_saddle": "Nearest to the guest are 1 O at 1.87 Å and 1 Cu at 2.31 Å."}, "other_spins_with_energies_over_this_lowest_form": [{"unpaired_electrons": 1, "lowest_form_eV": {"r2SCAN": 0.15, "HSE06": 0.32}, "top_of_its_path_eV": {"r2SCAN": 0.84, "HSE06": 0.88}}], "r2SCAN_as_relaxed_by_sites_in_the_supercell_eV": {"96": 0.75, "192": 0.76, "96, for the larger cell's form and saddle": 0.76}, "structures": {"about": "The cells are the host's r²SCAN ones. The atoms are those within 4.5 Å of the guest, in Å from it, as r²SCAN relaxed them. The saddle needn't lie beside the lowest form.", "space_group": "Pn-3m (224)", "conventional_cell_ang": [[4.246, 0.0, 0.0], [0.0, 4.246, 0.0], [0.0, 0.0, 4.246]], "supercell_ang": [[8.491, 8.491, 8.491], [-8.491, 8.491, -8.491], [-8.491, 8.491, 8.491]], "lowest_form": ["Co 0.00 0.00 0.00", "O 0.18 -1.81 0.44", "O -1.12 0.71 1.45", "Cu 1.91 0.66 -1.34", "Cu 0.16 -0.45 -2.54", "Cu -0.29 2.06 -1.56", "Cu 1.74 -1.65 -1.12", "Cu -2.34 -0.15 -1.55", "Cu 1.79 2.07 0.70", "Cu -0.57 -2.55 -1.09", "Cu -2.28 1.84 0.58", "O -1.32 0.93 -2.64", "Cu -0.24 1.81 2.64", "O 0.75 3.15 -0.43", "Cu 1.66 -2.61 1.13", "Cu 1.86 -0.21 2.82", "O 2.83 0.89 1.70", "Cu -2.24 -0.25 2.58", "Cu -2.51 -2.44 0.73", "O -3.33 -1.26 -0.45", "Cu 3.74 -0.23 0.53", "Cu -0.38 -2.46 2.89", "O 0.78 -1.33 3.81", "Cu -0.32 4.17 0.65", "O -1.50 -3.53 1.86", "O 3.19 1.15 -2.67", "O -1.40 -3.42 -2.50", "Cu -4.45 -0.24 0.59"], "highest_saddle": ["Co 0.00 0.00 0.00", "O -1.23 1.31 -0.51", "Cu -0.05 0.18 2.31", "O 1.28 -1.17 1.78", "Cu 0.15 -2.15 -1.39", "Cu 2.21 -0.05 -1.38", "Cu -2.17 0.07 -1.47", "Cu 0.03 2.26 -1.44", "Cu -1.64 1.75 1.37", "Cu -1.94 -2.00 0.89", "O 1.22 -1.14 -2.50", "Cu 2.10 2.05 0.90", "O -0.94 -3.09 -0.23", "Cu 2.30 -2.20 0.68", "O 3.17 1.04 -0.23", "Cu 0.13 -0.04 -3.51", "Cu 0.25 -2.26 2.89", "Cu 2.38 -0.15 2.89", "O -3.04 -1.04 2.03", "O 1.14 3.16 2.04", "Cu -2.23 0.13 3.28", "Cu -0.03 2.35 3.29", "O -3.14 -1.16 -2.42", "Cu -4.11 -0.05 0.90", "O 1.26 3.22 -2.40", "Cu 0.09 -4.23 0.80", "Cu 0.15 4.21 0.90", "Cu 4.31 0.02 0.79"]}, "notes_on_the_results": {"doubts": ["The search reached its limit of time before it had tried every likely hop, so a lower path is likelier than usual.", "Not every hop of the path was converged in the final supercell."]}, "warnings_in_any_run_including_those_set_aside": {"cutoff_below_recommended": "The cutoff of 420 eV is below the recommended 500 eV.", "changed_orbitals": "An atom's p, d or f electrons moved to other orbitals or atoms between two SCF runs.", "neb_electronic_states": "The barrier may be based on energies from two different electronic states.", "neb_end_point": "The last end point is at least 0.211 eV higher than another geometry on the same side of the energy maximum, so the barrier from this end point is underestimated.", "barrier_in_doubt": "The path is highest at an end point, so it has no barrier, to the accuracy of force_tolerance.", "gap_may_close": "At the first end point: The band gap may be spurious or overestimated because this calculation uses exact exchange with too few k-points."}, "run_times": ["a first look at one charge, with several r²SCAN relaxations side by side, in our DFT code (97 atoms): 1,241 s on 16 vCPUs (AMD EPYC).", "a stretch of the search, which is many r²SCAN relaxations and elastic bands, in our DFT code, 19 runs (97 atoms): 1,955 to 9,664 s each on 16 vCPUs (AMD EPYC, Intel Xeon).", "r²SCAN single point, in our DFT code, 6 runs (97 atoms): 50 to 99 s each on 16 vCPUs (AMD EPYC).", "a stretch of the search, which is many r²SCAN relaxations and elastic bands, in our DFT code, 12 runs (193 atoms): 4,124 to 11,997 s each on 32 vCPUs (AMD EPYC, Intel Xeon).", "r²SCAN single point, at the higher cutoff and on the finer mesh, in our DFT code, 11 runs (193 atoms): 983 to 1,891 s each on 16 vCPUs (AMD EPYC, Intel Xeon).", "relaxations in r²SCAN and then in HSE06, in our DFT code, 6 runs (97 atoms): 896 to 1,535 s each on 16 vCPUs (AMD EPYC, Intel Xeon).", "elastic bands in r²SCAN and then in HSE06, with their ends' relaxations, in our DFT code, 5 runs (97 atoms): 2,561 to 6,679 s each on 16 vCPUs (AMD EPYC, Intel Xeon).", "elastic bands in r²SCAN and then in HSE06, with their ends' relaxations, in our DFT code, 5 runs (97 atoms): 1,865 to 6,040 s each on 32 vCPUs (AMD EPYC, Intel Xeon).", "HSE06 single point, in our DFT code, 2 runs (97 atoms): 688 to 807 s each on 16 vCPUs (AMD EPYC, Intel Xeon)."]}